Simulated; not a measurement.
{"formula": "Ca3RuO6", "space_group": "R-3", "property": "Raman spectrum", "method": {"name": "harmonic modes at Γ, from force constants by displacements in r²SCAN", "program": "The DFT code, with our own scripts for the modes and their symmetries", "known_error": "In our tests on 8 metals, half of 23 measured Raman lines were met within 2.1%, but three were 13 to 15% off."}, "notes": ["Only a few kinds of bond are examined in naming a mode's motion, so it may also stretch others.", "The lines' areas aren't calculated.", "Scattering by magnons is left out.", "The k-points can move a metal's low modes far: in our tests a denser mesh raised one by half in one metal, and made a large imaginary one real in another.", "The remaining notes are on the crystal's structure and ground state.", "Without a U, r²SCAN can turn an insulating oxide or halide with moments into a metal.", "r²SCAN can give a metal moments that are too large, or that the real one lacks, and can choose the wrong order."], "caution": "Some of these results are doubtful; see the notes after them.", "structure": {"cell": {"a": 9.33, "c": 10.862}, "sites": [["Ca", "18f", 0.0423, 0.2693, 0.2023], ["Ru", "3a", 0, 0, 0], ["Ru", "3b", 0, 0, 0.5], ["O", "18f", 0.0265, 0.1843, 0.4032], ["O", "18f", 0.027, 0.1791, 0.8964]], "relaxed_in": "r²SCAN", "starting_structure": "a calculated one from the Open Quantum Materials Database"}, "values": {"lines_allowed_by_symmetry": 18, "strongest_line_cm-1": null, "strongest_line_percent_of_area": null, "strongest_line_efficiency_1e-9_per_cm_per_sr": null, "total_efficiency_1e-9_per_cm_per_sr": null, "lines": [{"frequency_cm-1": 170, "symmetry": "Eg", "kinetic_energy_and_motion": "Ca 83%, O 17%"}, {"frequency_cm-1": 185, "symmetry": "Ag", "kinetic_energy_and_motion": "Ca 89%"}, {"frequency_cm-1": 199, "symmetry": "Ag", "kinetic_energy_and_motion": "Ca 69%, O 31%"}, {"frequency_cm-1": 210, "symmetry": "Eg", "kinetic_energy_and_motion": "O 71%, Ca 29%; turns RuO₆ groups"}, {"frequency_cm-1": 227, "symmetry": "Ag", "kinetic_energy_and_motion": "Ca 67%, O 33%"}, {"frequency_cm-1": 227, "symmetry": "Eg", "kinetic_energy_and_motion": "Ca 50%, O 50%"}, {"frequency_cm-1": 255, "symmetry": "Eg", "kinetic_energy_and_motion": "Ca 51%, O 49%"}, {"frequency_cm-1": 273, "symmetry": "Eg", "kinetic_energy_and_motion": "Ca 74%, O 26%"}, {"frequency_cm-1": 276, "symmetry": "Ag", "kinetic_energy_and_motion": "O 56%, Ca 44%; turns RuO₆ groups"}, {"frequency_cm-1": 330, "symmetry": "Ag", "kinetic_energy_and_motion": "O 78%, Ca 22%; turns RuO₆ groups"}, {"frequency_cm-1": 390, "symmetry": "Ag", "kinetic_energy_and_motion": "O 99%; bends RuO₆ groups"}, {"frequency_cm-1": 403, "symmetry": "Eg", "kinetic_energy_and_motion": "O 94%; bends RuO₆ groups"}, {"frequency_cm-1": 407, "symmetry": "Ag", "kinetic_energy_and_motion": "O 94%; bends RuO₆ groups"}, {"frequency_cm-1": 451, "symmetry": "Eg", "kinetic_energy_and_motion": "O 97%; bends RuO₆ groups"}, {"frequency_cm-1": 488, "symmetry": "Eg", "kinetic_energy_and_motion": "O 97%; stretches Ru–O antisymmetrically"}, {"frequency_cm-1": 558, "symmetry": "Ag", "kinetic_energy_and_motion": "O 98%; stretches Ru–O symmetrically"}, {"frequency_cm-1": 580, "symmetry": "Eg", "kinetic_energy_and_motion": "O 98%; stretches Ru–O antisymmetrically"}, {"frequency_cm-1": 710, "symmetry": "Ag", "kinetic_energy_and_motion": "O 100%; stretches Ru–O symmetrically"}], "optical_modes_by_where_symmetry_allows_them": {"Raman": "9Ag + 9Eg", "infrared": "10Au + 10Eu"}}, "ground_state": {"method": "r²SCAN", "program": "dft", "energy_above_hull_meV_per_atom": 10, "magnetic_order": "ferromagnetic"}, "notes_on_the_results": {"notes": ["In r²SCAN the crystal has no gap, so any laser would be in resonance.", "A separate calculation of its harmonic spectrum, by frozen waves, found no imaginary mode at its own wavevectors.", "The remaining notes are on the crystal's structure and ground state.", "The Ru ions lie on a symmetry axis and, by a rough count from the net moment, may have their d level partly filled. Uniform strains that split it led to no clearly lower state, but no run started from a Jahn–Teller distortion that alternates from ion to ion. So r²SCAN could have missed a gap that needs such a distortion, or an order of the orbitals or charges.", "The ground state leaves out spin–orbit coupling, which is strong on Ru, and can change or remove the moments, and with them the order and any gap."]}, "run_times": {"this_property": ["r²SCAN finite-difference Γ-point phonons with their ground state (20 atoms, 324 k-points, spin-polarised): 42 min on 16 vCPUs (AMD EPYC)."]}}